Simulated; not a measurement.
{"formula": "Fe3O2(BO3)", "space_group": "P2/m", "property": "altermagnetism and spin splitting", "method": {"name": "r²SCAN+U (U = 2.5 eV on Fe)", "program": "dft", "known_error": "Its classing of a given order agreed with a second analysis for all 137 antiferromagnets in our tests, so it is as sure as the calculated order and structure."}, "notes": ["These values belong to the calculated collinear order, which may well not be the real one, and another order would have others.", "The remaining notes are on the crystal's structure and ground state.", "In our tests on oxides, the gap in r²SCAN with a U missed measured ones by 0.5 eV on average, and was about as often too wide as too narrow.", "r²SCAN+U can choose the wrong magnetic order, or give one to a crystal that really has none."], "caution": "The crystal's structure or ground state is in some doubt; see the notes after the results.", "values": {"is_altermagnet": false, "largest_spin_moment_within_a_sphere_μB": 4.01}, "measured": ["Measured on Fe3BO5 (low-temperature charge-ordered ludwigite, doubled c, Pnma): ordered moment 3.9 μB (for Fe, 10 K, neutron powder diffraction).", "Measured on Fe3BO5 (low-temperature charge-ordered ludwigite, doubled c, Pnma): ordered moment 3.3 μB (for Fe, 10 K, neutron powder diffraction)."], "structure": {"cell": {"a": 5.499, "b": 3.083, "c": 10.66, "beta": 93.3}, "sites": [["Fe", "1a", 0, 0, 0], ["Fe", "1c", 0, 0, 0.5], ["Fe", "1d", 0.5, 0, 0], ["Fe", "1h", 0.5, 0.5, 0.5], ["Fe", "2n", 0.2214, 0.5, 0.772], ["B", "2m", 0.2829, 0, 0.2573], ["O", "2m", 0.0591, 0, 0.1923], ["O", "2m", 0.2944, 0, 0.3872], ["O", "2m", 0.505, 0, 0.8048], ["O", "2n", 0.1807, 0.5, 0.5883], ["O", "2n", 0.2368, 0.5, 0.9687]], "relaxed_in": "r²SCAN+U (U = 2.5 eV on Fe)", "starting_structure": "a calculated one from the Materials Project"}, "ground_state": {"method": "r²SCAN+U", "program": "dft", "energy_above_hull_meV_per_atom": 0, "magnetic_order": "antiferromagnetic", "kind_of_order_is_decided_in_this_method": false}, "notes_on_the_results": {"notes": ["In the calculated order, spins are parallel out to 2.75 Å, and opposed in all of the Fe1–Fe1 pairs at 3.08 Å and in all of the Fe2–Fe2 pairs at 3.08 Å. An element's sites are numbered as they come in the structure. The real crystal's pattern can be another.", "It isn't an altermagnet, since a translation takes one spin's atoms to the other's, which makes the two spins' bands the same at every k-point. None of the orders that were searched is one.", "The remaining notes are on the crystal's structure and ground state.", "The lowest calculated mixture of competing phases rests on the fitted energy of Fe, with which that metal's compounds are usually off by 0.1 eV for each of its atoms, and seldom by over 0.3. Alloys and other metal-rich compounds of Fe are left out in r²SCAN+U, and one of them might lower the mixture.", "The magnetic order is undecided, since the lowest states are too close to rank with confidence.", "In its magnetic order, a distortion shifts atoms by up to 0.03 Å, which is averaged out in the structure that is given."]}}